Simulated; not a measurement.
{"formula": "Sr2La4Bi3N2", "space_group": "I4/mmm", "property": "optical response and colour of a metal", "method": {"name": "r²SCAN+rVV10", "program": "dft", "known_error": "In our tests on 21 metals, its reflectance near 633 nm missed the measured one by 4 percentage points in the median, but by 19 to 28 in copper, TiN and AuAl₂, and in an earlier test by 38 in VN."}, "notes": ["The spectrum is that of independent particles, without local fields or spin–orbit coupling. The free electrons' damping isn't calculated, but taken as 0.1 eV. The transitions between bands are smeared by 0.1 eV, and their lifetimes, which would smooth peaks and dips, are left out.", "A reflectance is a flat surface's at normal incidence, and the colour is that of its mirror reflection in daylight. They and ε are means over polarisations. The film is free-standing and has that mean ε, and the sunlight is AM1.5G. The sphere is far smaller than the wavelength, and a value for a range is a mean over photon energy.", "r²SCAN+rVV10 misplaces the f levels of La, so the transitions from or to them are unreliable.", "The lowest plasmon is taken as the first energy at which ε₁ rises through zero with an ε₂ under 2, or under 5 if that zero is sharp. The strongest peak of energy loss can lie far higher."], "values": {"unscreened_plasma_energy_of_free_electrons_eV": 1.78, "least_unscreened_plasma_energy_over_polarisations_eV": 0.45, "polarisation_of_plasmon_and_onset": "across c", "lowest_plasmon_eV": 0.7, "interband_onset_eV": null, "width_of_clear_window_above_plasmon_eV": 0.38, "reflectance_percent": {"450 nm": 41, "550 nm": 33, "633 nm": 33, "650 nm": 32}, "permittivity_at_633_nm": {"ε1": 11, "ε2": 6.0}, "interband_ε2": {"0.5 eV": 5.1, "0.75 eV": 0.9, "1 eV": 0.8, "1.25 eV": 5.2, "1.5 eV": 5.9, "2 eV": 6.1, "3 eV": 13, "5 eV": 9.0}, "colour_CIELAB": {"L*": 65, "a*": 2, "b*": -8, "C*": 8}, "sunlight_absorbed_by_an_opaque_piece_percent": 66, "daylight_through_a_10_nm_film_percent": 46, "width_of_hyperbolic_range_eV": 0.31, "absorption_of_a_small_sphere_in_water_um2_per_um3": {"400 to 700 nm": 7.7, "700 to 1350 nm": 2.8}, "mean_interband_ε2_from_800_to_2500_nm": 3.1}, "structure": {"cell": {"a": 4.982, "c": 26.903}, "sites": [["Sr", "4e", 0, 0, 0.3043], ["La", "8g", 0, 0.5, 0.0856], ["Bi", "2a", 0, 0, 0], ["Bi", "4e", 0, 0, 0.1761], ["N", "4e", 0, 0, 0.4003]], "relaxed_in": "r²SCAN+rVV10", "starting_structure": "a calculated one from the Alexandria database"}, "ground_state": {"method": "r²SCAN+rVV10", "program": "dft", "energy_above_hull_meV_per_atom": 71, "magnetic_order": "none"}, "notes_on_the_results": {"notes": ["The free electrons' plasma energy is 1.78 eV (2.2 across c and 0.5 along c). The plasmon is given for light polarised across c, where the crystal conducts best. With the transitions between bands, the lowest plasmon lies at 0.70 eV, where that polarisation's ε₁ rises through zero and ε₂, with the free electrons' part, is 2.2. With such a loss a zero counts only if its width is under a fifth of its energy, and this one's width is 0.11 eV, which depends on the assumed damping. By axis, the lowest plasmons are: 0.70 eV across c and none under 8 eV (a zero at 6.06 eV is too damped) along c.", "Up to 8 eV, the mean ε₂ of the transitions between bands has a local peak of 15 at 3.3 eV. For light polarised across c, the ε₂ of the transitions between bands is already over 1 at 0.3 eV, the lowest energy that is looked at, so no onset is given. But it falls under 1 higher up. Counting only energies below 5 eV, it stays there longest from 0.68 eV, and that stretch ends at 1.08 eV. It stays under 1 from the plasmon up to 1.08 eV, which is a clear window of 0.38 eV.", "Between 0.5 and 5 eV, a small sphere of it in water absorbs with its most prominent peak at 0.64 eV, where its cross-section for each volume is 14 μm² per μm³ and ε is −2.5 + 3.1i for the polarisation that absorbs most. By 5 eV that cross-section has risen further, to 56. The sphere's plasmon needs ε₁ near −3.5 and a small ε₂.", "From 0.3 eV, the lowest energy that is looked at, to 0.61 eV the crystal is hyperbolic: ε₁ is negative for one polarisation and positive for another, and in both larger in size than ε₂. The loss matters least at 0.30 eV, where ε is −34 + 25i across c and 16 + 6.7i along c. Its upper end is set by the negative ε₁, and just beyond it ε is −3.4 + 3.5i across c."]}, "run_times": {"this_property": ["r²SCAN+rVV10 single point with independent-particle optics (11 atoms, 243 k-points, 210 bands, k·p interpolation between the k-points): 3.4 min on 4 vCPUs (Intel Xeon)."]}}